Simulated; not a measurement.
{"formula": "YbPdGa2", "space_group": "Cmcm", "property": "plasma frequency and Fermi velocity", "method": {"name": "r²SCAN", "program": "The DFT code and BoltzTraP2 26.3.1", "known_error": "In our tests on 28 metals, its plasma frequencies missed the measured ones by 13% in the median and were mostly too high, most of all in the magnets Fe and FeSn, at 1.7 and 2.6 times the measured."}, "notes": ["BoltzTraP2 interpolated the bands from 4640 irreducible k-points. The sums over the Fermi surface are at 300 K, without spin–orbit coupling. The plasma frequency is Drude's, unscreened. All electrons are taken to have one mean free path λ, which isn't calculated. Correlations that make electrons heavier are left out.", "The remaining notes are on the crystal's structure and ground state.", "r²SCAN binds trivalent Yb too weakly, by about 0.6 eV for each Yb atom beyond its usual error, and divalent YbCl₂ by 0.4, in our tests against measurement. It also puts Yb's filled 4f levels too high, which narrows the gap of a compound of divalent Yb or closes it."], "caution": "The crystal's structure or ground state is in some doubt; see the notes after the results.", "structure": {"cell": {"a": 4.387, "b": 9.977, "c": 6.702}, "sites": [["Yb", "4c", 0, 0.0849, 0.25], ["Pd", "4c", 0, 0.7962, 0.25], ["Ga", "8f", 0, 0.3695, 0.0562]], "relaxed_in": "r²SCAN", "starting_structure": "a calculated one from the Materials Project"}, "values": {"plasma_frequency_eV": 4.27, "rms_fermi_velocity_1e5_m_per_s": 3.82, "resistivity_times_mean_free_path_1e-16_ohm_m2": 11.2, "lowest_plasma_frequency_eV": 4.05, "highest_plasma_frequency_eV": 4.57, "resistivity_times_mean_free_path_along_best_axis_1e-16_ohm_m2": 10.6, "resistivity_times_mean_free_path_along_worst_axis_1e-16_ohm_m2": 11.7}, "ground_state": {"method": "r²SCAN", "program": "dft", "energy_above_hull_meV_per_atom": 0, "magnetic_order": "none"}, "notes_on_the_results": {"notes": ["The plasma frequency is 4.57 eV along c, 4.18 along a and 4.05 along b, with a root mean square of 4.27. On their own k-mesh, these sums have 0.88 states per eV and atom at the Fermi level.", "The resistivity times λ is 10.6 × 10⁻¹⁶ Ω m² along c, 11.2 along a and 11.7 along b, with a harmonic mean of 11.2.", "The remaining notes are on the crystal's structure and ground state.", "Spin–orbit coupling takes the ground state's density of states at the Fermi level from 0.91 to 1.90 per eV per atom. So large a change may come from a sharp peak, and is then unreliable."]}, "run_times": {"this_property": ["r²SCAN single point with band energies (8 atoms, 288 k-points, bands at 108 k-points): 35 s on 4 vCPUs (AMD EPYC).", "r²SCAN single point with band energies, 12 runs (8 atoms, 288 k-points): from 17 s (bands at 240 k-points) to 50 s (bands at 1,160 k-points) on 16 vCPUs (AMD EPYC), summing to 6.2 min.", "BoltzTraP2, band interpolation and Boltzmann transport, 4 runs (8 atoms): from 18 s (20 bands, 108 irreducible k-points) to 38 s (20 bands, 1,623 irreducible k-points) on 4 vCPUs (AMD EPYC), summing to 97 s.", "BoltzTraP2, band interpolation and Boltzmann transport (8 atoms, 20 bands, 4,640 irreducible k-points): 2.5 min on 32 vCPUs (AMD EPYC).", "Together these used 3.2 vCPU-hours."]}}